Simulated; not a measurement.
{"formula": "CsRb2F3", "space_group": "Immm", "property": "band gap", "method": {"name": "HSE06, without phonons or spin–orbit coupling, but for the values that name the coupling", "program": "dft"}, "notes": ["Coordinates of k are in the reciprocal axes of the conventional cell."], "values": {"band_gap_eV": 7.31, "gap_type": "direct", "valence_top_at": "Γ", "conduction_bottom_at": "Γ", "least_direct_gap_eV": 7.31, "band_gap_with_spin_orbit_eV": 7.29}, "structure": {"cell": {"a": 4.069, "b": 5.78, "c": 12.237}, "sites": [["Cs", "2a", 0, 0, 0], ["Rb", "4i", 0, 0, 0.3336], ["F", "2d", 0.5, 0, 0.5], ["F", "4j", 0.5, 0, 0.1779]], "relaxed_in": "r²SCAN", "starting_structure": "a calculated one from the Alexandria database"}, "ground_state": {"method": "r²SCAN", "program": "dft", "energy_above_hull_meV_per_atom": 8, "band_gap_eV": 6.12, "magnetic_order": "none"}, "notes_on_the_results": {"notes": ["The valence bands are as high at the zone-boundary point k = (0, 0, 1), to within 0.01 eV.", "The gap with spin–orbit coupling is HSE06's, less the 0.02 eV that the coupling takes from the gap in r²SCAN on this structure."], "on_the_method": {"known_error": "In our tests on 19 halides to which it gave over 6 eV, HSE06 was 2 eV narrower than the measured gap on average."}}, "run_times": {"this_property": ["HSE06 single point with band energies (6 atoms, 48 k-points, bands at 4 k-points): 10 s on 16 vCPUs (Intel Xeon).", "r²SCAN+SOC single point with band energies (6 atoms, 64 k-points, with a search for the band edges over many further k-points): 12 s on 16 vCPUs (Intel Xeon).", "Together these used 5.9 vCPU-minutes.", "Of these, the runs added for a study of the band edges with spin–orbit coupling (methods run: r²SCAN+SOC) used 3.2 vCPU-minutes.", "A calculation may also rest on runs that weren't added for it."]}}